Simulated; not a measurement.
{"formula": "Ag2TeO4", "space_group": "C2/c", "property": "electric field gradients and quadrupole couplings", "method": {"name": "r²SCAN", "program": "dft", "known_error": "In our tests on 74 crystals, 83 quadrupole couplings of various elements lay typically 10% from the measured ones, and within 25% four times in five, though small ones can be far off."}, "notes": ["The gradients are for atoms at rest. Vzz is the tensor's principal value of largest size. A coupling is the size of eQVzz/h, for the isotope's tabulated quadrupole moment Q (Stone, IAEA, INDC(NDS)-0833, 2021). A site's number counts its element's sites in the structure's order.", "Spin–orbit coupling is left out, which can move the gradients at and beside Te. In our tests it moved some heavy elements' by next to nothing, and Bi's in Bi₂Se₃ by over half.", "The remaining notes are on the crystal's structure and ground state.", "r²SCAN puts Cu's and Ag's filled d levels too high, so such a compound's gap is typically 0.8 to 1.5 eV too narrow, and can close."], "caution": "Some of these results are doubtful; see the notes after them.", "structure": {"cell": {"a": 8.994, "b": 9.294, "c": 13.72, "beta": 90.92}, "sites": [["Ag", "4e", 0, 0.0404, 0.25], ["Ag", "4e", 0, 0.7194, 0.25], ["Ag", "8f", 0.1335, 0.3522, 0.5679], ["Ag", "8f", 0.1774, 0.4399, 0.3252], ["Te", "4a", 0, 0, 0], ["Te", "8f", 0.2064, 0.2932, 0.1042], ["O", "8f", 0.0423, 0.1548, 0.0961], ["O", "8f", 0.0842, 0.4396, 0.1504], ["O", "8f", 0.1213, 0.0756, 0.8927], ["O", "8f", 0.1604, 0.1125, 0.5469], ["O", "8f", 0.1645, 0.3454, 0.9665], ["O", "8f", 0.2363, 0.2862, 0.7749]], "relaxed_in": "r²SCAN", "starting_structure": "a calculated one from the Materials Project"}, "values": {"sites": {"Ag1": {"Vzz_1e21_V_per_m2": -7.79, "asymmetry": 0.23}, "Ag2": {"Vzz_1e21_V_per_m2": -15.7, "asymmetry": 0.03}, "Ag3": {"Vzz_1e21_V_per_m2": -11.2, "asymmetry": 0.9}, "Ag4": {"Vzz_1e21_V_per_m2": -7.21, "asymmetry": 0.68}, "Te1": {"Vzz_1e21_V_per_m2": -23.5, "asymmetry": 0.26}, "Te2": {"Vzz_1e21_V_per_m2": 14.6, "asymmetry": 0.39}, "O1": {"Vzz_1e21_V_per_m2": 12.4, "asymmetry": 0.79, "Vzz_axis": "at 27° to its shortest bond (to Te)", "isotope": "17O", "quadrupole_coupling_size_MHz": 7.66, "highest_NQR_line_MHz": 2.1}, "O2": {"Vzz_1e21_V_per_m2": 12.9, "asymmetry": 0.2, "Vzz_axis": "towards a neighbouring Te", "isotope": "17O", "quadrupole_coupling_size_MHz": 7.97, "highest_NQR_line_MHz": 2.37}, "O3": {"Vzz_1e21_V_per_m2": 12.2, "asymmetry": 0.97, "isotope": "17O", "quadrupole_coupling_size_MHz": 7.58, "highest_NQR_line_MHz": 2.01}, "O4": {"Vzz_1e21_V_per_m2": 14.8, "asymmetry": 0.16, "Vzz_axis": "towards a neighbouring Te", "isotope": "17O", "quadrupole_coupling_size_MHz": 9.14, "highest_NQR_line_MHz": 2.73}, "O5": {"Vzz_1e21_V_per_m2": -11.4, "asymmetry": 0.82, "Vzz_axis": "at 88° to its shortest bond (to Te)", "isotope": "17O", "quadrupole_coupling_size_MHz": 7.08, "highest_NQR_line_MHz": 1.93}, "O6": {"Vzz_1e21_V_per_m2": 11.6, "asymmetry": 0.33, "Vzz_axis": "towards a neighbouring Te", "isotope": "17O", "quadrupole_coupling_size_MHz": 7.16, "highest_NQR_line_MHz": 2.1}}}, "ground_state": {"method": "r²SCAN", "program": "dft", "energy_above_hull_meV_per_atom": 0, "magnetic_order": "none"}, "notes_on_the_results": {"notes": ["By Löwdin's projections, O1's p orbital along the axis of Vzz holds 1.47 electrons, and the two across it 1.81 each on average; O2's p orbital along the axis of Vzz holds 1.46 electrons, and the two across it 1.81 each on average; O4's p orbital along the axis of Vzz holds 1.44 electrons, and the two across it 1.82 each on average. These counts move charge from anions to cations, so they compare only between sites with like neighbours, and to about 0.03 electron. In our tests such counts followed large changes of a gradient, but not always those of about 10%.", "Where the asymmetry is near 1, Vzz's sign and axis say little.", "The remaining notes are on the crystal's structure and ground state.", "The ground state's band edges weren't searched for again with spin–orbit coupling, so its gap with that may be too wide."]}, "run_times": {"this_property": ["r²SCAN single point with electric field gradients (42 atoms, 72 k-points): 31 s on 16 vCPUs (AMD EPYC).", "r²SCAN single point (42 atoms, 72 k-points): 57 s on 16 vCPUs (AMD EPYC).", "Together these used 23 vCPU-minutes."]}}